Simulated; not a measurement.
{"formula": "CaSe", "space_group": "Fm-3m", "property": "point defect", "of": {"defect": "Li on Ca's site"}, "method": {"name": "HSE06 supercell at one k-point, with the atoms held where r²SCAN+rVV10 left them after a search in PBEsol, and corrected for its size", "program": "VASP 6.6.1, with our DFT code for the band gap and the permittivities, and pydefect 0.10.1 for the correction", "known_error": "Only two deep acceptors' levels were checked, which were 0.06 and 0.13 eV deeper than measured; it binds localised holes less deeply than our study in r²SCAN, by up to 2 eV in the widest gaps."}, "notes": ["Charges from +1 to −1 were calculated, in a supercell of 54 atoms whose images lie 12.5 Å apart. There, at one mean-value k-point, away from Γ, VASP relaxed ten defect structures with PBEsol, and then, with r²SCAN+rVV10, the best at each charge that the defect held. A relaxation stops, often at its first step in the second functional, once it is predicted to gain under 4 meV more in the first or 8 meV in the second, and that gain is counted. One that runs out of steps may have up to 50 meV left. The size correction (after Kumagai and Oba) uses a static permittivity of 10.8.", "Only the nearest neighbours are listed, so longer bonds may be left out.", "The remaining notes are on the crystal's structure and ground state.", "The gap in r²SCAN+rVV10 is typically 20 to 30% too narrow, by our tests."], "caution": "Some of these results are doubtful; see the notes after them.", "structure": {"cell": {"a": 5.908}, "sites": [["Ca", "4a", 0, 0, 0], ["Se", "4b", 0.5, 0.5, 0.5]], "relaxed_in": "r²SCAN+rVV10", "starting_structure": "a measured one from the Crystallography Open Database"}, "values": {"host_band_gap_eV": 2.97, "stable_charges": [0, -1], "further_charges_may_be_stable": true, "transition_levels": [{"charges": "0/-1", "above_valence_band_eV": null, "below_conduction_band_eV": null}]}, "ground_state": {"method": "r²SCAN+rVV10", "program": "our DFT code", "energy_above_hull_meV_per_atom": 0, "magnetic_order": "none"}, "notes_on_the_results": {"notes": ["VASP then ran HSE06 on two of the defect's structures and on the perfect cell, with the atoms held. Those are the states that were stable in r²SCAN or might become so, and the hybrid hasn't tested any other charge. The valence-band top is the perfect cell's highest level, moved by r²SCAN's step from its k-point to the true top, and the gap of 3.0 eV is HSE06's by our DFT code.", "As the Fermi level rises through the gap, the defect's charge goes from 0 to −1. (0/−1) isn't settled: at a charge of 0, the study in r²SCAN, with self-interaction taken out, traps its hole, and the hybrid binds it less than that study does, and by under 0.6 eV if at all, on a structure from that study. It isn't known whether the defect can turn positive.", "Counting from the valence-band top, the study from r²SCAN+rVV10's energies, in the same gap, has (0/−1) at 0.32 eV. That study's energy at a charge of 0 isn't plain r²SCAN's, whose self-interaction tends to spread a carrier. The trapped hole's energy is taken from its orbital, as calculated in the same structure without that carrier.", "At a charge of −1, it has 6 Se at 2.93 to 2.99 Å, where Ca had 6 Se at 2.95 Å.", "With self-interaction taken out, the study in r²SCAN traps a hole 0.32 eV from the valence-band top, at a charge of 0. Methods can differ by half an eV or more on such a carrier, even on one structure.", "These further numbers aren't settled. A state at a charge of 0 isn't counted, since a carrier is bound less than in r²SCAN with its self-interaction taken out. If it is counted, then by HSE06's own states, at 0 and −1, (0/−1) lies 0.02 eV above the valence-band top. The energy of so spread a hole depends on the cell. At its one k-point, the perfect crystal's highest filled level lies 0.22 eV below the valence-band top, and the hole gains up to 0.09 eV by exchange with itself.", "No starting structure put a second hole into the first one's distortion, so a state with two may lie lower than any here, which would deepen its level or add one.", "HSE06 often makes so wide a gap too narrow, by a few tenths of an eV or, in the widest, by over 2 eV, so levels may lie further from one edge or both than is given, and one just inside the true gap may be missed."]}, "run_times": {"this_property": ["Our DFT code, r²SCAN single point, 2 runs (2 atoms): 4 s (6×6×6 k-mesh) and 4 s (9×9×9 k-mesh) on 4 vCPUs (AMD EPYC).", "Our DFT code, r²SCAN single point with band energies, 2 runs (2 atoms, 6×6×6 k-mesh): 4 s (bands at 46 k-points) and 4 s (bands at 6 k-points) on 4 vCPUs (AMD EPYC).", "Our DFT code, HSE06 single point (2 atoms, 6×6×6 k-mesh): 4 s on 16 vCPUs (AMD EPYC).", "Our DFT code, r²SCAN single point with band energies (2 atoms, 7×7×7 k-mesh, bands at 4 k-points): 4 s on 4 vCPUs (AMD EPYC).", "Our DFT code, r²SCAN DFPT Γ-point phonons, permittivity and Born charges with their ground state (2 atoms, 6×6×6 k-mesh, further k-points of its own for the field's response): 11 s on 4 vCPUs (AMD EPYC).", "pydefect, finite-size charge corrections, 16 runs: 2 to 3 s each on 4 vCPUs, summing to 38 s.", "Its runs, timed or not, include those on the perfect crystal, and the semilocal search for the defect's structures."]}}